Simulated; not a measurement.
{"series": "Ni(CH2CHCH2)(Cp)* → Ni(CH2CHCH)(Cp)* + H* (Cp is cyclopentadienyl, C5H5) on NiSi₂(111)", "what_changes": "the layer that covers the face", "about": "These values are gathered from the members' own records, and the series may have further members that aren't given here. A pair of members is compared in the methods that have both. The methods disagree on it if two put it in opposite orders, each by more than any stated margin, and it's otherwise too close to tell if one is within that margin. Signs are counted likewise. A percentage is null where the mean size is within the margin. Agreement between methods doesn't show that they're right.", "quantities": [{"quantity": "the top above the free molecule, in eV", "methods_and_checks": ["Plane-wave PAW DFT. rev-vdW-DF2 made the structures and vibrations, from starts that learned potentials proposed, and r²SCAN+rVV10, optB88-vdW and RPBE are single points on those structures. optB88-vdW is close kin to rev-vdW-DF2, so their agreement shows little. RPBE has no dispersion, so it binds large fragments too weakly, to the slab and to each other. A star marks what is adsorbed. Energies are electronic, with no zero-point energy unless they say so. PET-MAD ran with D3 dispersion. A covered cell keeps its whole layer, and no barrier to getting through that is counted. Against 15 barriers of small molecules on Ru, Rh, Ir and NiAl, derived from measurements (three are those of functionals that match molecular beams, one of them RPBE), the mean absolute error was 0.41 eV (46% of the mean size) in rev-vdW-DF2, 0.50 (55%) in r²SCAN+rVV10, 0.35 (39%) in optB88-vdW and 0.16 (18%) in RPBE. On average rev-vdW-DF2 put the 7 from the gas 0.56 eV (77%) too low, the 5 splittings on the surface 0.29 eV (31%) too low and the 3 recombinations 0.28 eV (22%) too high. In rev-vdW-DF2, 29 differences between them of over 0.2 eV (0.87 on average) were 58% off, and 86% had the right sign. So rev-vdW-DF2 missed our pass mark (0.2 eV and 25%, with differences under 50% off and 85% right in sign). RPBE met it. Trends between faces are barely tested. No measured case had a halogen, a precursor or a large ligand, or was on Mo or a silicide. That check is of clean faces. Among spectators only two values were checked, water's binding among O on Ru and CO's barrier to burning among O on Rh (with 0.44 of a layer, against the measured 0.5), and the mean absolute error was 0.18 eV (20% of the mean size) in rev-vdW-DF2, 0.33 (37%) in r²SCAN+rVV10, 0.18 (21%) in optB88-vdW and 0.27 (30%) in RPBE. These are too few for a pass."], "members": [{"member": "none", "rev-vdW-DF2": -0.43, "r²SCAN+rVV10": -0.59, "optB88-vdW": -0.48, "RPBE": 0.96}, {"member": "N(CH3)2*, 3 in the cell, or 2.6 a nm²", "rev-vdW-DF2": 0.13, "optB88-vdW": 0.0, "RPBE": 2.19}, {"member": "CH2CHCH2*, 6 in the cell, or 5.2 a nm²", "note": "Its own record lists doubts. ", "r²SCAN+rVV10": 1.16, "optB88-vdW": 1.23, "RPBE": 3.36}, {"member": "CH3*, 6 in the cell, or 5.2 a nm²", "rev-vdW-DF2": 0.55, "r²SCAN+rVV10": 0.4, "optB88-vdW": 0.35, "RPBE": 2.47}, {"member": "H*, 6 in the cell, or 5.2 a nm²", "rev-vdW-DF2": -0.33, "r²SCAN+rVV10": -0.51, "optB88-vdW": -0.45, "RPBE": 1.04}, {"member": "I*, 6 in the cell, or 5.2 a nm²", "note": "Its own record lists doubts.", "rev-vdW-DF2": -0.14, "r²SCAN+rVV10": -0.36, "optB88-vdW": -0.25, "RPBE": 1.9}, {"member": "Cl*, 9 in the cell, or 7.8 a nm²", "note": "Its own record lists doubts. ", "rev-vdW-DF2": 1.57, "r²SCAN+rVV10": 1.52, "optB88-vdW": 1.46, "RPBE": 3.3}, {"member": "Ni*, 18 in the cell, or 15.6 a nm²", "r²SCAN+rVV10": -1.77, "optB88-vdW": -1.15, "RPBE": 0.81}, {"member": "Si*, 18 in the cell, or 15.6 a nm²", "note": "Its own record lists doubts. ", "r²SCAN+rVV10": -0.15, "optB88-vdW": -0.28, "RPBE": 0.94}]}]}